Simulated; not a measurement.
{"formula": "Rb3FeBr5", "space_group": "Ibam", "property": "effective masses", "method": {"name": "r²SCAN+U+rVV10 without spin–orbit coupling or phonons, as the bare bands' conductivity masses, averaged over each edge's carriers at 300 K", "program": "The DFT code and BoltzTraP2 26.3.1"}, "notes": ["A carrier's mass is the harmonic mean over directions.", "The distance to the next band is the least at one k-point, among the states within 0.1 eV of the edge.", "The moments are held in their order, which a real crystal may have lost at 300 K. Another order, even of nearly the same energy, can halve or double a heavy mass.", "Values are capped at 50 mₑ. A heavier mass is only rough, and the interpolation's noise can make it far too light.", "These masses can depend strongly on the U, and with the same U two codes differed by a quarter in one of our tests. Real carriers in such a crystal may hop as small polarons, which are left out.", "Coordinates of k are in the reciprocal axes of the conventional cell.", "The remaining notes are on the crystal's structure and ground state.", "In our tests on five chlorides and bromides, the gap in r²SCAN with a U was up to 1.5 eV too narrow.", "r²SCAN+U+rVV10 can choose the wrong magnetic order, or give one to a crystal that really has none.", "With a U, an order of the d orbitals can distort a crystal far more than it really does."], "caution": "Some of these results are doubtful; see the notes after them.", "structure": {"cell": {"a": 8.98, "b": 9.099, "c": 15.006}, "sites": [["Rb", "4a", 0, 0, 0.25], ["Rb", "8j", 0.1551, 0.3452, 0], ["Fe", "4b", 0.5, 0, 0.25], ["Br", "4c", 0, 0, 0], ["Br", "16k", 0.1492, 0.3457, 0.3491]], "relaxed_in": "r²SCAN+U+rVV10 (U = 2.5 eV on Fe)", "starting_structure": "a calculated one from the Alexandria database"}, "values": {"electron_mass_mₑ": "over 50", "electron_masses_by_direction_mₑ": {"along a": "over 50", "along c": "over 50", "along b": "over 50"}, "electron_density_of_states_mass_mₑ": 22, "effective_density_of_conduction_states_at_300_K_per_cm3": 2.6e+21, "conduction_bottom_at": "zone-boundary point k = (0, 0, 1)", "distance_to_the_next_conduction_band_of_its_spin_eV": 0.25, "hole_mass_mₑ": 48, "hole_masses_by_direction_mₑ": {"along b": 30, "along c": 47, "along a": "over 50"}, "hole_density_of_states_mass_mₑ": 18, "effective_density_of_valence_states_at_300_K_per_cm3": 1.9e+21, "valence_top_at": "zone-boundary point k = (0.5, 0.5, 0.5)", "distance_to_the_next_valence_band_of_its_spin_eV": 0.25}, "ground_state": {"method": "r²SCAN+U+rVV10", "program": "dft", "energy_above_hull_meV_per_atom": 2, "magnetic_order": "antiferromagnetic", "kind_of_order_is_decided_in_this_method": false}, "notes_on_the_results": {"notes": ["The conduction band comes within 0.02 eV of its bottom at a point near k = (0, 0.33, 0) too.", "Electrons, whose edge lies at the zone-boundary point k = (0, 0, 1): 550 mₑ along a, 1600 along c and 3300 along b, with a harmonic mean of 1100. Their band comes within 0.02 eV of that edge at a point near k = (0, 0.33, 0), where the gap counts as direct. Their density-of-states mass, with all bands and valleys, is 21.8 mₑ. At the edge's own wavevector, the next band of its spin lies 0.29 eV higher. Among the states within 0.1 eV of the edge, that vertical distance falls to about 0.25 eV.", "The valence band comes within 0.02 eV of its top at a point near k = (0, 0.33, 0) too.", "Holes, whose edge lies at the zone-boundary point k = (0.5, 0.5, 0.5): 30.4 mₑ along b, 47.4 along c and 110 along a, with a harmonic mean of 47.7. Their band comes within 0.02 eV of that edge at a point near k = (0, 0.33, 0), where the gap counts as direct. Their density-of-states mass, with all bands and valleys, is 18.1 mₑ. At the edge's own wavevector, the next band of its spin lies 0.39 eV lower. Among the states within 0.1 eV of the edge, that vertical distance falls to about 0.25 eV.", "The remaining notes are on the crystal's structure and ground state.", "The crystal's relaxation began in space group I4/mcm with 18 atoms in the primitive cell, and didn't keep that symmetry.", "The magnetic order is undecided, since the lowest states are too close to rank with confidence.", "The gap depends on the order: in r²SCAN+U+rVV10 and on the same k-points, another state, with a net moment of 4.0 μB per formula unit, has a gap that is 0.10 eV narrower."], "on_the_method": {"known_error": "We have no test on magnets or on bands as narrow as its electrons' and holes', whose masses depend strongly on the functional and the U, and whose real carriers often hop as small polarons."}}, "run_times": {"this_property": ["r²SCAN+U+rVV10 single point with band energies, 5 runs (18 atoms, 72 k-points, spin-polarised): from 26 s (bands at 2 k-points) to 5.0 min (bands at 320 k-points) on 16 vCPUs (Intel Xeon), summing to 11 min.", "BoltzTraP2, band interpolation and Boltzmann transport (18 atoms, 16 bands, 31 irreducible k-points): 4 s on 4 vCPUs (AMD EPYC).", "Together these used 3.0 vCPU-hours."]}}